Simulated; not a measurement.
{"formula": "Cs2NaMnF6", "space_group": "C2/m", "property": "a calculation that gave no result", "of": {"calculation": "magnetocrystalline anisotropy", "settings": {"functional": "r2SCAN", "self-consistent": false}}, "method": {"name": "magnetocrystalline anisotropy, for the crystal as relaxed in r²SCAN+U (U = 1.7 eV on Mn)", "program": "dft"}, "notes": ["The remaining notes are on the crystal's structure and ground state.", "In our tests on five chlorides and bromides, the gap in r²SCAN with a U was up to 1.5 eV too narrow. We have tested no fluoride, whose gap may be several eV too narrow.", "r²SCAN+U can choose the wrong magnetic order, or give one to a crystal that really has none.", "With a U, an order of the d orbitals can distort a crystal far more than it really does."], "caution": "The crystal's structure or ground state is in some doubt; see the notes after the results.", "structure": {"cell": {"a": 11.012, "b": 6.161, "c": 10.757, "beta": 109.4}, "sites": [["Cs", "4i", 0.1358, 0, 0.383], ["Cs", "4i", 0.2778, 0, 0.8484], ["Na", "4i", 0.4114, 0, 0.2107], ["Mn", "2a", 0, 0, 0], ["Mn", "2d", 0, 0.5, 0.5], ["F", "4i", 0.1986, 0, 0.112], ["F", "4i", 0.3894, 0, 0.6253], ["F", "8j", 0.032, 0.2166, 0.8921], ["F", "8j", 0.1021, 0.2878, 0.6116]], "relaxed_in": "r²SCAN+U (U = 1.7 eV on Mn)", "starting_structure": "a calculated one from the Materials Project"}, "ground_state": {"method": "r²SCAN+U", "program": "dft", "energy_above_hull_meV_per_atom": 0, "magnetic_order": "ferromagnetic", "kind_of_order_is_decided_in_this_method": false}, "notes_on_the_results": {"notes": ["The anisotropy is not settled, since second variation comes out unstable, and self-consistent runs alone aren't made for an order of so low a symmetry. The finest k-mesh has 30 points, with a smearing of 0.05 eV. An unstable response may be the method's fault, or the calculated collinear order may be no minimum.", "The remaining notes are on the crystal's structure and ground state.", "The crystal's relaxation began in space group R-3m with 20 atoms in the primitive cell, and didn't keep that symmetry.", "The magnetic order is undecided, since the lowest states are too close to rank with confidence."]}, "run_times": {"this_calculation": ["r²SCAN single point with force-theorem magnetic anisotropy, stopped by an error, 3 runs (20 atoms, 30 k-points, spin-polarised): 36 to 47 s each on 16 vCPUs (AMD EPYC), summing to 2.1 min.", "r²SCAN single point (20 atoms, 30 k-points, spin-polarised): 39 s on 4 vCPUs (AMD EPYC).", "pymatgen, Ewald sums of magnetic dipoles: 1 s on 4 vCPUs (AMD EPYC).", "Together these used 37 vCPU-minutes."]}}